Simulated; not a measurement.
{"formula": "TlCoUSe3", "space_group": "Cmcm", "property": "effective masses", "method": {"name": "r²SCAN+rVV10 without spin–orbit coupling or phonons, as the bare bands' conductivity masses, averaged over each edge's carriers at 300 K", "program": "The DFT code and BoltzTraP2 26.3.1"}, "notes": ["A carrier's mass is the harmonic mean over directions.", "The distance to the next band is the least at one k-point, among the states within 0.1 eV of the edge.", "The masses are averaged over magnetic domains.", "The moments are held in their order, which a real crystal may have lost at 300 K. Another order, even of nearly the same energy, can halve or double a heavy mass.", "In reality an actinide's 5f bands are much changed by spin–orbit coupling and by correlation, which are left out, so the figures for any edge that is made of them are only a rough guide.", "The remaining notes are on the crystal's structure and ground state.", "A partly filled 5f shell has several states in r²SCAN, and a calculation can end in one that is up to 0.1 eV per atom above the lowest, with another gap and another ranking of the magnetic orders.", "The ground state's moments on uranium are the spins alone, without the orbital moments that spin–orbit coupling brings. The real moments on uranium, and their order, may be quite different, or they may vanish.", "r²SCAN puts the filled 5f levels of uranium too high and the empty ones too low, so the real gap may be much wider than r²SCAN's.", "r²SCAN+rVV10 can choose the wrong magnetic order, or give one to a crystal that really has none.", "r²SCAN puts the magnetic metals Cr, Fe and Co too low in energy beside many of their compounds, so this crystal's energy above the hull may be too high."], "caution": "Some of these results are doubtful; see the notes after them.", "values": {"electron_mass_mₑ": 3.1, "electron_masses_by_direction_mₑ": {"along c": 2.9, "along b": 3.3, "along a": 3.3}, "electron_density_of_states_mass_mₑ": 3.3, "effective_density_of_conduction_states_at_300_K_per_cm3": 1.5e+20, "distance_to_the_next_conduction_band_of_its_spin_eV": 0.0, "hole_mass_mₑ": 4.5, "hole_masses_by_direction_mₑ": {"along c": 3.1, "along a": 5.1, "along b": 6.8}, "hole_density_of_states_mass_mₑ": 3.4, "effective_density_of_valence_states_at_300_K_per_cm3": 1.6e+20, "distance_to_the_next_valence_band_of_its_spin_eV": 0.0}, "structure": {"cell": {"a": 4.01, "b": 14.476, "c": 10.674}, "sites": [["Tl", "4c", 0, 0.2572, 0.25], ["Co", "4c", 0, 0.5438, 0.25], ["U", "4a", 0, 0, 0], ["Se", "4c", 0, 0.9389, 0.25], ["Se", "8f", 0, 0.3663, 0.5611]], "relaxed_in": "r²SCAN+rVV10", "starting_structure": "a calculated one from the Alexandria database"}, "ground_state": {"method": "r²SCAN+rVV10", "program": "dft", "energy_above_hull_meV_per_atom": 8, "magnetic_order": "antiferromagnetic"}, "notes_on_the_results": {"notes": ["HSE06 puts a band edge in another valley, so the masses may differ from these.", "The gap of these bands, 0.58 eV, is well under HSE06's, 1.71, so their edges may be other states than the real ones, or have other shapes.", "The real crystal may be a metal, without these band edges.", "The magnetic cell is twice as large as the crystal's primitive cell. That folds the bands, so the next band can be the same one, brought from another wavevector.", "The remaining notes are on the crystal's structure and ground state.", "In its magnetic order, a distortion shifts atoms by up to 0.03 Å, which is averaged out in the structure that is given.", "The ground state's band edges weren't searched for again with spin–orbit coupling, so its gap with that may be too wide."], "on_the_method": {"known_error": "We have no test on magnets or on bands as narrow as its electrons' and holes', whose masses depend strongly on the functional, and whose real carriers often hop as small polarons."}}, "run_times": {"this_property": ["r²SCAN+rVV10 single point with band energies, 7 runs (24 atoms, 144 k-points, spin-polarised): from 2.8 min (bands at 32 k-points) to 7.9 min (bands at 220 k-points) on 16 vCPUs (Intel Xeon), summing to 40 min.", "BoltzTraP2, band interpolation and Boltzmann transport (24 atoms, 24 bands, 484 irreducible k-points): 21 s on 4 vCPUs (AMD EPYC).", "Together these used 11 vCPU-hours."]}}